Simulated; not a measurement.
{"material": "amorphous Zr₀.₈Sn₀.₂O₂ on 4H-SiC", "family": "amorphous insulators on GaN and silicon carbide", "design": {"channel": "4H-SiC", "host": "Zr", "guest": "Sn", "share": 0.2, "nitrogen": 0}, "what": "one cell of amorphous Zr₀.₈Sn₀.₂O₂", "formula": "Sn7Zr28O70", "method": "Quenched from the melt with the learned potential PET-MAD, which also gave the vibrations, and relaxed with its cell in r²SCAN (our DFT code). The gap with vibrations is from one snapshot, so its difference from the gap at rest is noisy. A gap is at Γ. It passes over one filled level for every 20 anions, and up to as many empty ones that are spread over fewer than ten atoms. The optical permittivity is from r²SCAN in VASP.", "check_against_measurements": {"summary": "Barriers for holes were compared with 18 photoemission values from three groups, mostly of simple oxides on GaN. A change of insulator within one group's values was 0.63 eV off, against 1.03 eV for predicting no change, but among the metal oxides alone it was hardly better than predicting no change. Barriers for electrons failed the same check (1.6 eV off, no better than no change), and oxynitrides, the interface's own dipole and the other properties are unchecked.", "properties": {"barrier for holes": {"bar": "missed, with an error in a change of 0.63 eV, where 0.5 was allowed and predicting no change gives 1.03", "least_change_taken_as_resolved": "0.65 eV"}}, "failed": {"barrier for electrons": "an error in a change of 1.63 eV, against a bar of 0.50 and 1.60 for predicting no change"}}, "known_limit": "Against 12 measured cases on GaN and SiC, ten of this method's conduction edges were within about 0.8 eV, as often high as low. MgO's was about 3 eV too low, and that of an oxide of Al and Ti 1.5 eV too high. So a change in the barrier for electrons between insulators was no better than predicting none.", "caveats": ["By our own rule, a cell is partly crystallised if its cations' strongest Bragg peak is over half a perfect crystal's. Glassy ones have 0.15 to 0.4 of it, and some lie between.", "The hybrid's gaps of these glasses can miss those of real films by about 2 eV either way. Silica's is 9.9 eV against a measured 8.9 (Afanas'ev and Stesmans, 2000), and MgO's barriers on GaN are 2.3 eV for holes and 0.1 for electrons, against a measured 1.2 and 2.8 (Supardan and colleagues, 2019)."], "quench_ps": 13.8, "partly_crystallised": false, "density_g_cm3": 5.103, "optical_permittivity_zz": 4.183, "gap_ev": {"r2scan": 3.675, "hse06": 4.748, "dielectric_dependent_pbe0": 5.397, "dielectric_dependent_pbe0_with_vibrations": 5.179}, "cations": {"Sn": {"anions_around": 5.286, "median_bond_angstrom": 2.051}, "Zr": {"anions_around": 6.5, "median_bond_angstrom": 2.133}}, "largest_force_left_ev_angstrom": 0.034, "structure_from_learned_potential": {"lattice_angstrom": [[11.36, 0.0, 0.0], [0.0, 11.36, 0.0], [0.0, 0.0, 11.36]], "sites_fractional": [["Zr", 0.9231, 0.1908, 0.792], ["O", 0.1685, 0.5022, 0.6604], ["Zr", 0.1297, 0.6973, 0.6524], ["Zr", 0.2435, 0.3367, 0.2629], ["Sn", 0.5277, 0.4629, 0.5144], ["O", 0.7408, 0.9404, 0.1206], ["O", 0.639, 0.0764, 0.5021], ["Zr", 0.3348, 0.0655, 0.144], ["Zr", 0.4056, 0.8305, 0.653], ["O", 0.3815, 0.7623, 0.3586], ["Zr", 0.9527, 0.6568, 0.951], ["O", 0.6739, 0.433, 0.0443], ["O", 0.5488, 0.7538, 0.1445], ["O", 0.5341, 0.2818, 0.5001], ["O", 0.4164, 0.5395, 0.3997], ["O", 0.2348, 0.2119, 0.1051], ["O", 0.1061, 0.9905, 0.4404], ["Zr", 0.7838, 0.4468, 0.7482], ["O", 0.4887, 0.7126, 0.7765], ["O", 0.9784, 0.244, 0.9701], ["O", 0.6456, 0.0769, 0.2685], ["Zr", 0.4453, 0.802, 0.9535], ["O", 0.559, 0.2975, 0.2719], ["Sn", 0.4629, 0.5381, 0.8233], ["Sn", 0.71, 0.2403, 0.5332], ["O", 0.8479, 0.0239, 0.8587], ["Zr", 0.056, 0.4366, 0.5387], ["O", 0.3756, 0.903, 0.8179], ["O", 0.6344, 0.59, 0.4375], ["O", 0.9085, 0.4662, 0.4115], ["O", 0.4357, 0.9998, 0.2909], ["O", 0.8216, 0.2161, 0.398], ["O", 0.4614, 0.3911, 0.9308], ["O", 0.2854, 0.57, 0.8524], ["Sn", 0.5286, 0.671, 0.3161], ["O", 0.2247, 0.94, 0.221], ["O", 0.8254, 0.7496, 0.4444], ["Zr", 0.525, 0.3792, 0.124], ["Sn", 0.8559, 0.9059, 0.9918], ["O", 0.4605, 0.4617, 0.6701], ["O", 0.4585, 0.6181, 0.9908], ["O", 0.8929, 0.4557, 0.1605], ["Zr", 0.2162, 0.0002, 0.8488], ["Zr", 0.6472, 0.6227, 0.0399], ["O", 0.9926, 0.1419, 0.2723], ["Zr", 0.2834, 0.92, 0.3952], ["O", 0.7794, 0.8856, 0.6562], ["O", 0.2074, 0.3881, 0.9534], ["Zr", 0.2462, 0.6255, 0.3909], ["O", 0.0597, 0.0643, 0.8077], ["O", 0.8633, 0.9757, 0.395], ["O", 0.9141, 0.4981, 0.6349], ["O", 0.5721, 0.545, 0.198], ["Zr", 0.8374, 0.3604, 0.0251], ["Zr", 0.9251, 0.3396, 0.287], ["O", 0.1899, 0.0208, 0.0211], ["O", 0.1439, 0.8619, 0.7465], ["O", 0.3327, 0.1902, 0.3148], ["O", 0.9408, 0.0244, 0.0965], ["O", 0.6515, 0.5593, 0.8541], ["Zr", 0.5774, 0.9219, 0.1938], ["O", 0.4509, 0.2073, 0.0747], ["O", 0.0051, 0.7987, 0.2432], ["O", 0.3612, 0.9628, 0.5452], ["Zr", 0.2722, 0.5661, 0.0358], ["Zr", 0.1089, 0.4663, 0.8251], ["O", 0.052, 0.2769, 0.4579], ["O", 0.8591, 0.7921, 0.8457], ["O", 0.616, 0.8325, 0.351], ["O", 0.2775, 0.7624, 0.0239], ["O", 0.0224, 0.8204, 0.0036], ["Zr", 0.9876, 0.1149, 0.463], ["O", 0.9946, 0.805, 0.5956], ["Zr", 0.9908, 0.8292, 0.411], ["Sn", 0.144, 0.8014, 0.1381], ["O", 0.3455, 0.4347, 0.1532], ["Zr", 0.6799, 0.7605, 0.7554], ["O", 0.0465, 0.6399, 0.7961], ["Zr", 0.8059, 0.5843, 0.5022], ["O", 0.0382, 0.3234, 0.7411], ["O", 0.0779, 0.6156, 0.4892], ["O", 0.0987, 0.5793, 0.012], ["Zr", 0.9574, 0.9216, 0.7281], ["O", 0.3049, 0.1509, 0.8321], ["O", 0.8073, 0.689, 0.0516], ["Zr", 0.0603, 0.1574, 0.0967], ["O", 0.7806, 0.3032, 0.8605], ["O", 0.4524, 0.9554, 0.0596], ["O", 0.5771, 0.826, 0.604], ["O", 0.1706, 0.7883, 0.4125], ["O", 0.7433, 0.6266, 0.6665], ["O", 0.0815, 0.3257, 0.1999], ["O", 0.9049, 0.4878, 0.8914], ["Sn", 0.3356, 0.2701, 0.9493], ["O", 0.8201, 0.2382, 0.1593], ["O", 0.9337, 0.0717, 0.6271], ["Zr", 0.8236, 0.0735, 0.2326], ["O", 0.6972, 0.4226, 0.5698], ["O", 0.8215, 0.2674, 0.6589], ["O", 0.2162, 0.6451, 0.2133], ["Zr", 0.7069, 0.9036, 0.4956], ["O", 0.3, 0.706, 0.591], ["O", 0.1978, 0.4463, 0.3938], ["Zr", 0.5124, 0.1589, 0.362], ["O", 0.6276, 0.7961, 0.9312]]}, "structure_after_r2scan": {"lattice_angstrom": [[11.337, 0.011, 0.233], [0.011, 11.369, 0.031], [0.233, 0.031, 11.378]], "sites_fractional": [["Zr", 0.9256, 0.1953, 0.7882], ["O", 0.1705, 0.5054, 0.6589], ["Zr", 0.1301, 0.6986, 0.6496], ["Zr", 0.2346, 0.3275, 0.2729], ["Sn", 0.5277, 0.465, 0.5182], ["O", 0.7447, 0.9438, 0.1183], ["O", 0.637, 0.0799, 0.5083], ["Zr", 0.3372, 0.0618, 0.1416], ["Zr", 0.4061, 0.8328, 0.6518], ["O", 0.3814, 0.761, 0.3508], ["Zr", 0.9512, 0.6575, 0.9517], ["O", 0.6696, 0.4262, 0.0442], ["O", 0.5596, 0.7485, 0.1509], ["O", 0.5364, 0.2868, 0.4953], ["O", 0.4183, 0.5446, 0.409], ["O", 0.2363, 0.2097, 0.1122], ["O", 0.11, 0.9932, 0.437], ["Zr", 0.7807, 0.4469, 0.7525], ["O", 0.4865, 0.7127, 0.7749], ["O", 0.9804, 0.2473, 0.9656], ["O", 0.6483, 0.0666, 0.2785], ["Zr", 0.4412, 0.8021, 0.949], ["O", 0.556, 0.2837, 0.2651], ["Sn", 0.4614, 0.5386, 0.8238], ["Sn", 0.7073, 0.2421, 0.5367], ["O", 0.8488, 0.0305, 0.8576], ["Zr", 0.0591, 0.4341, 0.5426], ["O", 0.3753, 0.9058, 0.816], ["O", 0.6399, 0.5864, 0.4342], ["O", 0.9135, 0.4669, 0.4139], ["O", 0.4357, 0.9987, 0.2864], ["O", 0.8226, 0.2203, 0.4008], ["O", 0.4545, 0.3941, 0.9358], ["O", 0.2829, 0.5663, 0.8545], ["Sn", 0.5325, 0.6684, 0.3181], ["O", 0.227, 0.9342, 0.2183], ["O", 0.8273, 0.7523, 0.4482], ["Zr", 0.5181, 0.3737, 0.125], ["Sn", 0.8644, 0.9147, 0.9891], ["O", 0.4526, 0.4605, 0.6726], ["O", 0.4529, 0.6196, 0.9922], ["O", 0.883, 0.4572, 0.1622], ["Zr", 0.2154, 0.0027, 0.846], ["Zr", 0.6412, 0.6163, 0.0387], ["O", 0.9948, 0.1433, 0.2701], ["Zr", 0.2842, 0.9192, 0.3928], ["O", 0.7804, 0.8943, 0.655], ["O", 0.2032, 0.3821, 0.9538], ["Zr", 0.2469, 0.6257, 0.3864], ["O", 0.0613, 0.067, 0.8053], ["O", 0.8661, 0.9792, 0.3968], ["O", 0.9116, 0.4982, 0.6344], ["O", 0.563, 0.5385, 0.1981], ["Zr", 0.8364, 0.3605, 0.0255], ["Zr", 0.9217, 0.3455, 0.2859], ["O", 0.1918, 0.0244, 0.019], ["O", 0.1437, 0.8645, 0.7439], ["O", 0.3298, 0.1837, 0.321], ["O", 0.9466, 0.0268, 0.0959], ["O", 0.6455, 0.5482, 0.8519], ["Zr", 0.5801, 0.9175, 0.1941], ["O", 0.4515, 0.2012, 0.0669], ["O", 0.0029, 0.7969, 0.245], ["O", 0.366, 0.9617, 0.5384], ["Zr", 0.2669, 0.5593, 0.0389], ["Zr", 0.1122, 0.4675, 0.8251], ["O", 0.0626, 0.2771, 0.4506], ["O", 0.8624, 0.799, 0.8476], ["O", 0.6169, 0.831, 0.3544], ["O", 0.273, 0.7608, 0.0192], ["O", 0.0219, 0.8197, 0.0059], ["Zr", 0.9914, 0.1185, 0.4578], ["O", 0.9961, 0.8077, 0.5952], ["Zr", 0.9914, 0.8321, 0.4122], ["Sn", 0.1427, 0.801, 0.1373], ["O", 0.3377, 0.428, 0.16], ["Zr", 0.6824, 0.7689, 0.7537], ["O", 0.0476, 0.6399, 0.7964], ["Zr", 0.8083, 0.5848, 0.5044], ["O", 0.0396, 0.3286, 0.7315], ["O", 0.0799, 0.6143, 0.4917], ["O", 0.0946, 0.5771, 0.0129], ["Zr", 0.9598, 0.9272, 0.7241], ["O", 0.3066, 0.1532, 0.8296], ["O", 0.8009, 0.6771, 0.05], ["Zr", 0.0614, 0.1642, 0.0929], ["O", 0.7829, 0.3032, 0.8639], ["O", 0.4567, 0.948, 0.0601], ["O", 0.5801, 0.829, 0.6056], ["O", 0.1697, 0.7878, 0.4121], ["O", 0.7471, 0.6339, 0.6695], ["O", 0.0791, 0.3322, 0.1966], ["O", 0.9037, 0.4884, 0.8919], ["Sn", 0.3347, 0.2675, 0.9504], ["O", 0.8231, 0.2357, 0.1594], ["O", 0.9405, 0.0788, 0.6256], ["Zr", 0.826, 0.0736, 0.2337], ["O", 0.6938, 0.4256, 0.5777], ["O", 0.8145, 0.2669, 0.662], ["O", 0.2137, 0.6436, 0.2108], ["Zr", 0.7072, 0.9065, 0.4938], ["O", 0.3019, 0.7113, 0.5904], ["O", 0.2033, 0.4474, 0.3976], ["Zr", 0.5103, 0.1534, 0.3673], ["O", 0.6239, 0.7904, 0.9288]]}, "run_times": ["r²SCAN and HSE06 on the channel's crystal in our DFT code (8 atoms): 8 s on 16 vCPUs (Intel Xeon).", "melt, quench and vibrations of the glass with PET-MAD, 6 runs (105 atoms): 2,081 to 3,328 s each on 4 vCPUs (AMD EPYC).", "r²SCAN relaxation of the glass in our DFT code, 6 runs (105 atoms): 157 to 739 s each on 16 vCPUs (AMD EPYC, Intel Xeon).", "levels of the glass in our DFT code, once with HSE06 and twice with dielectric-dependent PBE0, 6 runs (105 atoms): 251 to 497 s each on 16 vCPUs (AMD EPYC, Intel Xeon).", "melt and quench of the insulator on the channel with PET-MAD, 10 runs (270 atoms): 1,268 to 1,880 s each on 16 vCPUs (AMD EPYC).", "r²SCAN relaxation of the stack in our DFT code, 10 runs (366 atoms): 175 to 508 s each on 16 vCPUs (AMD EPYC, Intel Xeon)."]}